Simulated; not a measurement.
{"formula": "CaV5O7", "space_group": "P2_1/m", "property": "orbital make-up of the electronic states", "method": {"name": "r²SCAN+U (U = 1 eV on V), with Löwdin's projections of the states", "program": "our DFT code", "known_error": "In our tests on eleven compounds of Cr to Ni, VASP's U, which acts on other orbitals than our DFT code's, gave the d states 1 to 9 points more of the valence edge, in one made the lowest empty state another band's, and moved the d states' centre up by up to 0.4 eV and the anion's p down by up to 0.6 in the five where those were compared, while another choice of orbitals often changes a share by 10 to 60% of itself."}, "notes": ["Our DFT code projects the states on free atoms' orbitals, made orthogonal by Löwdin's method, and our own script averages over energy, so counts and shares are approximate.", "A shell's centre is the mean energy of the middle 80% of its filled states, over all its element's atoms, and its marks are the means around their 10% and 90% points. Its count includes its share of the bonds, so a formally empty shell has one too.", "What a shell has below the lowest energy that is counted, as in the 2s bands of N, O and F, is left out, so its count can be short.", "Energies are from the valence-band top, and states are counted down to −12 eV. A shell may have gaps between its marks, so its centre is a mean and needn't be a level. Weight in a distant band can pull a mark far out, and the centre too.", "The U lowers the filled states of the shell that it acts on and raises the empty ones, so these figures depend on its size.", "The shares of the highest filled and the lowest empty state are means over any states that are degenerate with them. Those within 0.3 eV can differ, since a flatter band nearby can outweigh that state.", "The rest of the states lies in shells that aren't named, such as most elements' outer s, or in no orbital, as between the atoms. Most metals' empty p shells aren't projected on, so their neighbours' counts and shares take in part of that weight.", "The empty d shell of Ca is projected on for the shares, and not for the counts.", "The d shell of Ca is wide enough to take in part of the neighbours' states, so its weight in the filled states can be too high.", "The remaining notes are on the crystal's structure and ground state.", "In our tests on oxides, the gap in r²SCAN with a U missed measured ones by 0.5 eV on average, and was about as often too wide as too narrow.", "r²SCAN+U can choose the wrong magnetic order, or give one to a crystal that really has none.", "With a U, an order of the d orbitals can distort a crystal far more than it really does."], "caution": "The crystal's structure or ground state is in some doubt; see the notes after the results.", "values": {"filled_shells": {"V 3d": {"electrons_per_atom": 3.4, "centre_eV": -2.39, "lower_mark_eV": -6.4, "upper_mark_eV": -0.3}, "O 2p": {"electrons_per_atom": 5.1, "centre_eV": -5.48, "lower_mark_eV": -7.1, "upper_mark_eV": -3.5}}, "shares_within_0.3_eV_of_the_valence_band_top_percent": {"V 3d": 88, "O 2p": 11, "the rest": 1}, "shares_within_0.3_eV_of_the_conduction_band_bottom_percent": {"V 3d": 91, "O 2p": 8, "the rest": 1}, "shares_of_the_highest_filled_state_percent": {"V 3d": 89, "O 2p": 10, "the rest": 1}, "shares_of_the_lowest_empty_state_percent": {"V 3d": 89, "O 2p": 9, "Ca 3d": 1, "the rest": 1}}, "structure": {"cell": {"a": 3.032, "b": 17.737, "c": 5.237, "beta": 106.18}, "sites": [["Ca", "2e", 0.1971, 0.25, 0.4231], ["V", "2a", 0, 0, 0], ["V", "4f", 0.2753, 0.574, 0.5434], ["V", "4f", 0.4494, 0.1504, 0.922], ["O", "2e", 0.5359, 0.25, 0.078], ["O", "4f", 0.0897, 0.1095, 0.1769], ["O", "4f", 0.1888, 0.6724, 0.3358], ["O", "4f", 0.3654, 0.0384, 0.7354]], "relaxed_in": "r²SCAN+U (U = 1 eV on V)", "starting_structure": "a calculated one from the Materials Project"}, "ground_state": {"method": "r²SCAN+U", "program": "our DFT code", "energy_above_hull_meV_per_atom": 17, "magnetic_order": "antiferromagnetic"}, "notes_on_the_results": {"notes": ["The remaining notes are on the crystal's structure and ground state.", "The crystal's relaxation began in space group Cmc2_1 with 26 atoms in the primitive cell, and didn't keep that symmetry.", "The electrons with a U may settle in several states, and this is the lowest that a search found in this cell."]}, "run_times": {"this_property": ["Our DFT code, r²SCAN+U single point with density of states, 2 runs (52 atoms, 90 k-points, 440-point k-mesh for the density of states, spin-polarised): 8.9 to 9.2 min each on 16 vCPUs (AMD EPYC).", "Of these, the runs added for the analysis of the shells (methods run: r²SCAN+U) used 2.4 vCPU-hours.", "Of these, the runs added for the analysis of the band edges (methods run: r²SCAN+U) used 2.4 vCPU-hours.", "A calculation may also rest on runs that weren't added for it."]}}